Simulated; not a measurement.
{"formula": "Ge4Te3Se", "space_group": "R3m", "property": "surface energy and band edges", "of": {"face": "(1 1 -2 0)", "termination": "half a plane of Te, with Ge at 0.12 Å beneath it as cut"}, "method": {"name": "r²SCAN+rVV10 on a slab, with HSE06 for the band edges that are marked so", "program": "dft", "known_error": "In our tests on ten faces, ionisation energies were on average 0.4 eV off in HSE06 and 0.8 in r²SCAN, and up to 1.1 and 1.7 too low (MgO), and seven faces' affinities 0.3 and 0.4 eV off on average, and up to 0.9 and 1.2; the surface energy is untested."}, "notes": ["The cut leaves half of one plane on each side, and a face that ends in a whole plane can have very different values.", "The cut breaks 11.7 Ge–Te (2.84 to 3.19 Å) bonds per nm², for the two new faces together.", "The slab is bare and stoichiometric. A learned potential (PET-OMat) chose its cut and starting positions, from which r²SCAN+rVV10 relaxed it, with its middle held. A reconstruction may have been missed.", "The remaining notes are on the crystal's structure and ground state.", "The ground state's two gaps alone don't show whether spin–orbit coupling has inverted the bands."], "caution": "Some of these results are doubtful; see the notes after them.", "structure": {"cell": {"a": 8.236, "c": 10.785}, "sites": [["Ge", "3a", 0, 0, 0], ["Ge", "9b", 0.1575, 0.8425, 0.3335], ["Te", "9b", 0.1664, 0.8336, 0.802], ["Se", "3a", 0, 0, 0.4559]], "relaxed_in": "r²SCAN+rVV10", "starting_structure": "an ordered model of a disordered alloy, made by putting other elements into a structure from the Materials Project or the Crystallography Open Database and relaxing it with the learned potential PET-OMat", "slab": {"atoms": 40, "thickness_A": 20.6, "surface_cell": {"a": 5.96, "b": 8.62, "gamma": 86.4}}}, "values": {"surface_energy_J_per_m2": 0.41, "ionisation_energy_eV": 4.55, "electron_affinity_eV": 4.22, "ionisation_energy_hse06_eV": 4.6, "electron_affinity_hse06_eV": 4.12, "gap_at_face_eV": 0.33, "tensile_surface_stress_averaged_over_directions_N_per_m": 0.1, "outer_atoms_move_out_from_slab_middle_A": {"Te": 0.03}}, "ground_state": {"method": "r²SCAN+rVV10", "program": "dft", "energy_above_hull_meV_per_atom": 47, "magnetic_order": "none"}, "notes_on_the_results": {"notes": ["The values leave out spin–orbit coupling, which takes the crystal's gap from 0.33 to 0.27 eV, and can move both band edges. If it inverts the bands, the real face may have states that cross the gap.", "The remaining notes are on the crystal's structure and ground state.", "In r²SCAN+rVV10, a gap as narrow as this crystal's is often half the real one, or less."]}, "run_times": {"this_property": ["The learned potential PET-OMat, first guess at the structure, which DFT may not use (8 atoms): 7 s on 4 vCPUs (Intel Xeon).", "The learned potential PET-OMat, screening and relaxations of candidate slabs, 5 runs (at most 128 atoms): from 37 s (1 face) to 2.8 min (12 faces) on 16 vCPUs, summing to 6.0 min.", "r²SCAN+rVV10 single point, 26 runs: from 9 s (16 atoms, 96 k-points) to 7.2 min (112 atoms, 24 k-points, cell with vacuum) on 16 vCPUs (AMD EPYC), summing to 34 min.", "r²SCAN+rVV10 single point, 5 runs: from 18 s (8 atoms, 150 k-points) to 31 s (24 atoms, 6 k-points, cell with vacuum) on 4 vCPUs (AMD EPYC), summing to 1.9 min.", "r²SCAN+rVV10 relaxation in a fixed cell, 4 runs (cell with vacuum): from 41 s (24 atoms, 12 k-points, 6 steps) to 5.4 min (112 atoms, 6 k-points, 6 steps) on 16 vCPUs (AMD EPYC), summing to 10 min.", "r²SCAN+rVV10 single point with band energies, 2 runs (cell with vacuum): 1.9 min (40 atoms, 20 k-points, bands at 29 k-points) and 7.0 min (112 atoms, 6 k-points, bands at 14 k-points) on 16 vCPUs (AMD EPYC).", "r²SCAN+rVV10 single point with band energies, 2 runs (8 atoms, bands at 1 k-point): 8 s (108 k-points) and 9 s (80 k-points) on 4 vCPUs (AMD EPYC).", "HSE06 single point with band energies (8 atoms, 80 k-points, bands at 4 k-points): 32 s on 16 vCPUs (AMD EPYC).", "HSE06 single point (24 atoms, 6 k-points, cell with vacuum): 9.0 min on 16 vCPUs (AMD EPYC).", "HSE06 single point (80 atoms, 2 k-points, cell with vacuum): 37 min on 32 vCPUs (Intel Xeon).", "Together these used 38 vCPU-hours.", "These runs were for 8 cuts of its faces together."]}}